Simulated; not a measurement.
{"formula": "LiCu3TiS4", "space_group": "P-43m", "property": "relaxed structure and ground state", "method": {"name": "LDA", "program": "dft", "in_general": "The crystal is relaxed with density functional theory in a plane-wave PAW code, using LDA, the local density approximation, with spin. DFT starts from a learned potential's guess (PET-MAD or PET-OMat) where that lies near the starting structure, and from the starting structure too where the guess goes far. A few collinear magnetic orders are tried wherever a moment survives, and the relaxation keeps the starting symmetry unless such an order lowers it. All this is at 0 K, for perfectly ordered crystals, without zero-point energy, spin–orbit coupling, a Hubbard U or long-range dispersion forces.", "caveats": ["Its PAW files were made for PBE, and in tests two programs' LDA formation energies typically differed by 0.01 eV per atom, and by 0.02 in oxides."]}, "structure": {"cell": {"a": 5.349}, "sites": [["Li", "1a", 0, 0, 0], ["Cu", "3c", 0, 0.5, 0.5], ["Ti", "1b", 0.5, 0.5, 0.5], ["S", "4e", 0.2576, 0.2576, 0.2576]], "relaxed_in": "LDA", "starting_structure": "a calculated one, made by putting other elements into a structure from the Materials Project or the Crystallography Open Database and relaxing it with the learned potential PET-OMat", "before_relaxation": {"space_group": "P-43m", "cell": {"a": 5.496}, "sites": [["Li", "1a", 0, 0, 0], ["Cu", "3c", 0, 0.5, 0.5], ["Ti", "1b", 0.5, 0.5, 0.5], ["S", "4e", 0.2599, 0.2599, 0.2599]]}}, "values": {"volume_Å3_per_atom": 17.0, "density_g_per_cm3": 4.05, "formation_energy_eV_per_atom": -0.893, "band_gap_eV": 1.53, "least_direct_gap_eV": 1.95, "magnetic_order": "none"}, "notes_on_the_results": {"notes": ["Relaxed LiCu₃TiS₄: space group P-43m, 9 atoms in the primitive cell, 17.00 Å³ per atom, 4.05 g/cm³", "Neighbours: Li has 4 S at 2.39 Å [LiS₄ tetrahedron]. Cu has 4 S at 2.29 Å and 2 Ti at 2.67 Å [CuS₄ tetrahedron]. Ti has 4 S at 2.25 Å and 6 Cu at 2.67 Å [TiS₄ tetrahedron]. S has 1 Ti at 2.25 Å, 3 Cu at 2.29 Å and 1 Li at 2.39 Å. The shortest Li–Cu distance is 3.78 Å and Cu–Cu 3.78 Å.", "Formation energy: −0.893 eV per atom, from bcc Li (space group Im-3m), fcc Cu (space group Fm-3m), ω-Ti (space group P6/mmm; LDA puts this form 24 meV per atom lower than hcp Ti) and orthorhombic S₈ (space group Fddd).", "Magnetism: no moments survive from a start with parallel spins.", "Band gap (LDA): 1.53 eV, indirect, from R to X. The least direct gap is 1.95 eV, at a point near k = (0.13, 0.13, 0). Here k is in the reciprocal axes of the conventional cell."]}, "run_times": {"this_calculation": ["The learned potential PET-MAD, first guess at the structure, which DFT may not use (9 atoms): 12 s on 4 vCPUs (AMD EPYC).", "LDA single point, 2 runs (9 atoms): 8 s (256 k-points) and 14 s (54 k-points, spin-polarised) on 4 vCPUs (Intel Xeon).", "LDA relaxation (9 atoms, 54 k-points, 5 steps): 8 s on 4 vCPUs (Intel Xeon).", "LDA single point with band energies, 3 runs (9 atoms, 54 k-points): from 8 s (bands at 7 k-points) to 17 s (bands at 36 k-points) on 4 vCPUs (AMD EPYC), summing to 40 s.", "Together these used 5.5 vCPU-minutes."]}}